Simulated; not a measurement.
{"subject": "Segregation of Cu to the coincidence interface of Rh(111) with Si-terminated 3C-SiC(111)", "series": ["Guests at the coincidence interface of Rh(111) with Si-terminated 3C-SiC(111), in which the guest changes", "Cu at the interfaces of Rh (fcc), in which the other material or the faces that meet changes"], "method": "Plane-wave PAW r²SCAN, at a cutoff of 450 eV, with no spin–orbit coupling, zero-point energy or entropy. The periodic cell has 156 sites and one guest for every 0.75 nm² of the interface, 9.3 Å from its images. Its size is fixed, and its second interface, whose atoms are held, is 15.2 Å away across the Rh. The learned potential PET-MAD proposed forms at the interface from 19 starts. r²SCAN relaxed 4 of those forms, mostly the likeliest to be lowest. The perfect crystal, in a cell of 108 sites, was searched likewise. The starts had the guest both on sites and in holes, and an atom that it replaces goes to the perfect crystal. A guest beside a vacancy wasn't tried, and a large one may lie lower there. Nor was it tried on the sites of the SiC or inside that, where it may lie lower. Relaxations ran to 0.015 eV/Å, looser than the program's default, on 6 k-points with a Gaussian smearing of 0.25 eV. Each energy is a single point on 33 k-points, at a smearing of 0.15 eV, with a search for lower electronic states, extrapolated to no smearing. In those the program solves a few k-points and interpolates to the rest, which isn't its default, and the search's trials take a coarser mesh. The other cells' meshes are about as dense. The other methods are such single points on r²SCAN's lowest structures, scaled to their own volume of Rh: PBEsol (390 eV, lengths × 0.9943) and RPBE (390 eV, lengths × 1.0142). Neighbours are an element's atoms up to 1.25 times as far as its nearest. A segregation energy is a form's energy less that of the guest's lowest form in the perfect crystal, so a negative one means that the interface binds it. Whether the guest would dissolve or precipitate isn't tested.", "known_errors": "In our tests on 6 cases at interfaces, twice the area moved the lowest segregation energy by 0.04 eV on average (8% of the mean size, and at most 0.11 eV), and the change in the work of separation by 0.07 eV on average (8% of the mean size, and at most 0.18 eV). Harder searches on other potentials found a form over 0.05 eV lower, in the bulk or at the interface, in none of 20 random cases, and on the faces in 4 of 20. None of those tests had a compound wire or SiO2. ", "lab_check": "Too few measurements could be compared to pass or fail our segregation energies at interfaces. Against the only one, a loosely measured enthalpy at Al's interface with Al₂O₃, r²SCAN bound the guest too weakly, by 57% of the measured size.", "clean_interface": {"method": "r²SCAN", "surface_cells_of_wire_and_partner": [4, 3], "angle_between_their_shortest_lattice_vectors_deg": 30.0, "wire_strain_percent": 0, "partner_principal_strains_percent": [0.7, 0.7], "wire_thickness_A": 15.2, "partner_thickness_A": 10.2, "wire_atoms_in_a_full_layer": 12, "wire_atoms_added_at_the_interface": 0, "wires_outer_layers": [{"atoms": 12, "spacing_from_the_partners_first_layer_A": 2.18}], "pairs_across_the_interface": {"Rh-C": {"shortest_A": 2.6, "within_2.62_A": {"pairs_per_nm2": 4.0, "mean_A": 2.6}}, "Rh-Si": {"shortest_A": 2.37, "within_3.04_A": {"pairs_per_nm2": 24.0, "mean_A": 2.56}}}, "work_of_separation_J_m2": 4.39, "work_of_parting_one_layer_within_the_wire_J_m2": 3.78, "found_by": "learned potentials' searches over translations and the number of the wire's atoms, with the lowest forms relaxed in r²SCAN. The orientation and termination were chosen, and the interface was kept sharp."}, "in_the_perfect_crystal": [{"form": "in place of Rh", "r²SCAN": {"site_without_the_guest": {"neighbours": "12 Rh at a mean 2.69 Å", "Voronoi_volume_A3": 13.7}, "guest_to_neighbours_A": {"Rh": [2.68, 2.68, 2.68, 2.68, 2.68, 2.68, 2.68, 2.68, 2.68, 2.68, 2.68, 2.68]}, "guest_Voronoi_volume_A3": 13.6, "largest_move_of_the_host_A": 0.01, "guest_Bader_charge_e": 0.24, "guest_Hirshfeld_moment_muB": 0.0}, "PBEsol": {"guest_Hirshfeld_moment_muB": 0.0}, "RPBE": {"guest_Hirshfeld_moment_muB": 0.0}}], "at_the_interface": [{"form": "in place of Rh, 1.0 Å from the plane", "such_places_per_nm2": 4.0, "r²SCAN": {"site_without_the_guest": {"neighbours": "1 C at a mean 2.60 Å, 9 Rh at a mean 2.72 Å and 3 Si at a mean 2.76 Å", "Voronoi_volume_A3": 14.1}, "guest_to_neighbours_A": {"Rh": [2.62, 2.62, 2.62, 2.7, 2.7, 2.7, 2.7, 2.7, 2.7], "C": [2.78], "Si": [2.86, 2.86, 2.86]}, "guest_Voronoi_volume_A3": 14.0, "largest_move_of_the_host_A": 0.05, "guest_Bader_charge_e": 0.24, "guest_Hirshfeld_moment_muB": 0.0, "segregation_energy_eV": -0.24}, "PBEsol": {"guest_Hirshfeld_moment_muB": 0.0}, "RPBE": {"guest_Hirshfeld_moment_muB": 0.0}}, {"form": "in place of Rh, 3.3 Å from the plane (the tightest site)", "such_places_per_nm2": 4.0, "r²SCAN": {"site_without_the_guest": {"neighbours": "12 Rh at a mean 2.68 Å", "Voronoi_volume_A3": 13.6}, "guest_to_neighbours_A": {"Rh": [2.64, 2.64, 2.64, 2.67, 2.67, 2.67, 2.67, 2.67, 2.67, 2.69, 2.7, 2.7]}, "guest_Voronoi_volume_A3": 13.4, "largest_move_of_the_host_A": 0.04, "guest_Bader_charge_e": 0.24, "guest_Hirshfeld_moment_muB": 0.0, "segregation_energy_eV": -0.14}}, {"form": "in place of Rh, 3.3 Å from the plane", "such_places_per_nm2": 11.99, "r²SCAN": {"site_without_the_guest": {"neighbours": "12 Rh at a mean 2.69 Å", "Voronoi_volume_A3": 13.8}, "guest_to_neighbours_A": {"Rh": [2.63, 2.64, 2.65, 2.67, 2.67, 2.67, 2.68, 2.68, 2.69, 2.7, 2.71, 2.8]}, "guest_Voronoi_volume_A3": 13.6, "largest_move_of_the_host_A": 0.05, "guest_Bader_charge_e": 0.25, "guest_Hirshfeld_moment_muB": 0.0, "segregation_energy_eV": -0.11}}, {"form": "in place of Rh, 1.1 Å from the plane (the roomiest site)", "such_places_per_nm2": 11.99, "r²SCAN": {"site_without_the_guest": {"neighbours": "1 Si at a mean 2.37 Å and 9 Rh at a mean 2.68 Å", "Voronoi_volume_A3": 14.1}, "guest_to_neighbours_A": {"Si": [2.44], "Rh": [2.62, 2.63, 2.64, 2.66, 2.67, 2.67, 2.68, 2.71, 2.72], "C": [3.29, 3.29, 3.82, 3.95]}, "guest_Voronoi_volume_A3": 14.0, "largest_move_of_the_host_A": 0.21, "guest_Bader_charge_e": 0.11, "guest_Hirshfeld_moment_muB": 0.0, "segregation_energy_eV": -0.08}}], "lowest_form": {"segregation_energy_eV": {"r²SCAN": -0.24, "PBEsol": -0.21, "RPBE": -0.22}, "agreement": "The methods agree on the sign. In r²SCAN, PBEsol and RPBE the interface binds the guest. They span 0.03 eV, or 12% of the largest."}, "cohesion": {"method": "The cell is parted between its two materials by 13 Å of vacuum, with a dipole correction, and relaxed. The change in the work of separation is the guest's energy on the faces less that in its lowest form at the interface (Rice and Wang's measure), so a positive one strengthens it and a negative one embrittles it. This is ideal brittle parting, with no plasticity, and it matters only as far as the guest gathers there. r²SCAN relaxed 5 of the potential's forms on the faces. The two materials stay joined at the cell's second interface.", "lab_check": "This sort missed its lab check, of the sign of a guest's effect on adhesion. With the guest in the lowest form that counted on either face, r²SCAN (in some cases r²SCAN+rVV10) had the right sign in 12 of 13 cases where it lowers a measured adhesion, and in 6 of 11 where it raises one (3 of 11 before we found values on oxides' faces unsound, and stopped counting them). With the guest kept on the wire's face those were 9 of 13 and 9 of 11. Most of the measurements are loose, and a bare face can be far more reactive than a real one.", "doubts": ["Some of these results are doubtful; see the notes after them."], "with_the_guest_on_the_face_of_the_wire": {"form": "in place of Rh, in the outermost plane of the face of Rh", "r²SCAN": {"site_without_the_guest": {"neighbours": "9 Rh at a mean 2.68 Å"}, "guest_to_neighbours_A": {"Rh": [2.68, 2.68, 2.68, 2.68, 2.68, 2.68, 2.68, 2.68, 2.69]}, "largest_move_of_the_host_A": 0.02, "guest_Bader_charge_e": 0.17, "guest_Hirshfeld_moment_muB": 0.04, "change_in_work_function_eV": -0.03, "segregation_energy_eV": -0.38}, "PBEsol": {"guest_Hirshfeld_moment_muB": 0.0}, "RPBE": {"guest_Hirshfeld_moment_muB": 0.0}, "change_in_work_of_separation_eV_per_guest": {"r²SCAN": -0.15, "PBEsol": -0.22, "RPBE": -0.17}, "at_this_coverage": {"r²SCAN": {"J_m2": -0.03, "percent_of_the_clean_work": -0.7}}, "agreement": "The methods agree on the sign. In r²SCAN, PBEsol and RPBE it lowers the work of separation of the interface. They span 0.07 eV, or 32% of the largest."}, "with_the_guest_on_the_face_of_the_other_material": {"form": "added, 1.7 Å beyond the outermost plane of the face of SiC", "r²SCAN": {"guest_to_neighbours_A": {"Si": [2.41, 2.42, 2.42], "C": [2.99, 2.99, 2.99]}, "largest_move_of_the_host_A": 0.08, "guest_Bader_charge_e": -0.13, "guest_Hirshfeld_moment_muB": 0.48, "change_in_work_function_eV": -0.43}, "PBEsol": {"guest_Hirshfeld_moment_muB": 0.48}, "RPBE": {"guest_Hirshfeld_moment_muB": 0.46}, "change_in_work_of_separation_eV_per_guest": {"PBEsol": 0.0}, "at_this_coverage": {"r²SCAN": {"J_m2": 0.07, "percent_of_the_clean_work": 1.7}}}, "notes_on_the_results": {"doubts": ["In r²SCAN, PBEsol and RPBE, on the faces, the cell without the guest is magnetic, and the guest can change its moments.", "The clean Rh parts more easily within itself, so this isn't where the joint would break, and its own atoms may also gain by staying on the other face."]}}, "structure": {"about": "The lowest form at the interface, relaxed in r²SCAN, in Å, from the guest outwards. The interface is normal to z.", "cell": [[8.062, 4.654, 0.0], [-8.062, 4.654, 0.0], [0.0, 0.0, 25.422]], "atoms": "Cu 0.00 0.00 0.00; Rh -1.32 -2.27 -0.02; Rh -1.31 2.28 -0.02; Rh 2.62 -0.01 -0.02; Rh 1.35 -2.33 -0.03; Rh -1.33 0.78 -2.22; Rh 1.34 0.76 -2.22; Rh 1.35 2.34 -0.03; Rh -2.70 0.00 -0.03; Rh -0.01 -1.54 -2.22; C 0.00 0.00 2.78; Si -0.91 1.58 2.20; Si -0.91 -1.59 2.20; Si 1.83 0.00 2.20; Rh 0.00 3.10 -2.22; Rh 2.68 -1.55 -2.22; Rh -2.68 -1.55 -2.22; Si 1.77 3.05 2.19; Si -3.52 0.00 2.19; Si 1.76 -3.06 2.19; C 0.00 3.10 2.89; C -2.68 1.55 2.89; C -2.68 -1.56 2.89; C 2.69 1.55 2.89; C 2.69 -1.55 2.89; C 0.00 -3.11 2.89; Rh 4.04 -2.31 -0.02; Rh -4.04 0.76 -2.18; Rh 4.04 2.31 -0.02; Rh 4.05 0.77 -2.18; Rh -1.35 -0.77 -4.40; Rh 0.01 1.55 -4.40; Rh 1.34 -0.78 -4.40; Si 0.00 0.00 4.71; Si 4.45 1.60 2.20; Si 4.45 -1.61 2.20; Rh -2.69 1.55 -4.38; Rh 2.69 1.55 -4.38; Rh 0.00 -3.11 -4.38; Rh 5.37 0.00 0.17; Rh -5.37 0.00 0.16; C 0.89 1.54 5.37; C -1.78 0.00 5.37; C 0.89 -1.55 5.37; Si 0.00 3.10 4.76; Si -2.68 1.55 4.76; Si -2.68 -1.55 4.76; Si 2.69 1.55 4.76; Si 2.69 -1.56 4.76; Si 0.00 -3.11 4.76; Rh 5.37 -1.54 -2.18; Rh -1.35 3.87 -4.39; Rh 4.03 -0.77 -4.38; Rh -2.68 -3.11 -4.39; Rh -5.38 -1.54 -2.19; Rh -4.04 -0.78 -4.39; C -5.37 0.00 2.73; C 5.38 0.00 2.74; C -1.80 3.11 5.36; C 3.60 0.00 5.36; C -1.80 -3.12 5.36; Rh 0.00 0.00 -6.58; Rh -6.70 0.77 -2.18; Rh 6.71 0.76 -2.18; Rh -5.37 1.55 -4.39; Rh 1.34 2.32 -6.58; Rh -2.69 0.00 -6.58; Rh -1.35 2.33 -6.58; Rh 1.34 -2.33 -6.58; Rh 2.69 0.00 -6.58; Rh -1.34 -2.33 -6.58; Si -5.37 0.00 4.71; Si 5.38 0.00 4.71; C -4.48 1.54 5.36; C -4.48 -1.54 5.36; Si 0.89 1.54 7.25; Si -1.78 0.00 7.25; Si 0.89 -1.55 7.25; Si 7.23 0.00 2.20; Rh 8.04 0.00 -0.02; Rh -4.03 2.32 -6.57; Rh 4.03 2.33 -6.57; Rh 0.00 -4.65 -6.57; Rh -6.72 -0.77 -4.38; C -0.90 1.56 7.87; C 1.81 -0.01 7.87; C -0.90 -1.57 7.87; Si -1.79 3.11 7.25; Si 3.59 0.00 7.25; Si -1.79 -3.11 7.25; Rh -5.37 0.00 -6.58; Rh 5.38 0.00 -6.58; C 1.79 3.09 7.87; C -3.57 -0.01 7.87; C 1.79 -3.10 7.87; Si -4.48 1.54 7.25; Si -4.48 -1.55 7.25; Rh -1.34 0.77 -8.78; Rh 1.35 0.77 -8.78; Rh 0.00 -1.56 -8.78; C -7.15 0.00 5.36; C 4.47 1.56 7.87; C 4.47 -1.57 7.87; Rh 0.00 3.10 -8.75; Rh -2.68 -1.55 -8.75; Rh 2.69 -1.55 -8.75; Rh -4.03 0.77 -8.78; Rh -2.69 3.10 -8.78; Rh 2.69 3.10 -8.78; Rh 4.03 0.77 -8.78; Si -0.89 1.54 9.77; Si 1.79 -0.01 9.77; Si -0.89 -1.55 9.77; Si -7.15 0.00 7.25; C 0.00 0.00 10.26; Si 1.79 3.10 9.77; Si -3.59 -0.01 9.77; Si 1.80 -3.11 9.77; C 7.18 -0.01 7.87; C -2.68 1.55 10.40; C 2.69 1.55 10.40; C 0.00 -3.11 10.40; Si 4.48 1.54 9.77; Si 4.48 -1.55 9.77; C 0.00 3.10 10.42; C -2.69 -1.56 10.42; C 2.69 -1.56 10.42; Rh 0.00 1.56 -10.95; Rh -1.35 -0.79 -10.95; Rh 1.36 -0.78 -10.95; Rh -6.72 0.77 -8.78; Rh 6.72 0.77 -8.78; Rh -2.69 1.55 -11.01; Rh 2.69 1.55 -11.01; Rh 0.00 -3.11 -11.01; C -5.37 0.00 10.26; C 5.38 0.00 10.26; Rh 1.34 3.86 -10.95; Rh -4.01 -0.78 -10.95; Rh -1.33 3.87 -10.95; Rh 2.68 -3.09 -10.95; Rh 4.02 -0.79 -10.95; Rh -2.69 -3.09 -10.95; Si 7.16 -0.01 9.77; Rh 0.00 0.00 12.32; Rh -1.35 2.31 12.26; Rh 2.68 0.01 12.26; Rh -1.33 -2.33 12.26; Rh 1.36 2.32 12.26; Rh -2.69 0.01 12.26; Rh 1.34 -2.35 12.26; Rh -4.01 2.32 12.26; Rh 4.03 2.31 12.26; Rh -0.01 -4.65 12.26; Rh -5.37 0.00 12.32; Rh 5.38 0.00 12.32"}, "run_times": ["relaxations with the learned potential PET-MAD, which propose the guest's sites, 3 runs (108 to 156 atoms): 83 to 159 s each on 16 vCPUs (AMD EPYC).", "r²SCAN relaxation, 9 runs (108 to 156 atoms): 100 to 448 s each on 8 vCPUs (AMD EPYC, Intel Xeon).", "r²SCAN single point, with a search for lower electronic states, in the DFT code, 4 runs (108 to 156 atoms): 33 to 193 s each on one H200.", "PBEsol stresses of the perfect crystal, for its lattice, in the DFT code (1 atoms): 6 s on 16 vCPUs (AMD EPYC).", "PBEsol single point, with a search for lower electronic states, in the DFT code, 2 runs (108 to 156 atoms): 247 to 938 s each on 16 vCPUs (AMD EPYC, Intel Xeon).", "PBEsol single point, with a search for lower electronic states, in the DFT code, 4 runs (108 to 156 atoms): 22 to 37 s each on one H200.", "RPBE stresses of the perfect crystal, for its lattice, in the DFT code (1 atoms): 5 s on 16 vCPUs (AMD EPYC).", "RPBE single point, with a search for lower electronic states, in the DFT code, 2 runs (108 to 156 atoms): 281 to 381 s each on 16 vCPUs (AMD EPYC).", "RPBE single point, with a search for lower electronic states, in the DFT code, 4 runs (108 to 156 atoms): 19 to 42 s each on one H200.", "r²SCAN single point, with a search for lower electronic states, in the DFT code, 5 runs (156 atoms): 747 to 1,325 s each on 16 vCPUs (AMD EPYC).", "r²SCAN relaxation, 2 runs (156 atoms): 27 to 37 s each on one H200.", "r²SCAN relaxation, 5 runs (156 to 157 atoms): 742 to 1,982 s each on 16 vCPUs (AMD EPYC, Intel Xeon).", "r²SCAN single point, with a search for lower electronic states, in the DFT code (157 atoms): 1,097 s on 32 vCPUs (Intel Xeon).", "PBEsol single point, with a search for lower electronic states, in the DFT code (157 atoms): 1,076 s on 32 vCPUs (Intel Xeon).", "RPBE single point, with a search for lower electronic states, in the DFT code (157 atoms): 711 s on 32 vCPUs (AMD EPYC)."]}